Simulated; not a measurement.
{"formula": "Ta2NiSi", "space_group": "Amm2", "property": "Bader charges", "method": {"name": "r²SCAN, with Bader's analysis of the density", "program": "our DFT code", "known_error": "In our tests on over 100 crystals, our DFT code's and VASP's mean charges of an element differed by 0.01 e in the median, and by about 0.3 e at most, in perchlorates, where our DFT code's match a calculation with all the electrons."}, "notes": ["Sites are numbered by element in the order of the structure's list, and are given only where an element's atoms differ by 0.05 e or more.", "A Bader charge is not an oxidation state: in a salt it's usually smaller, and in an alloy it also counts how the atoms share the space.", "Our own script averages the atoms' charges, and gives any maximum of the density on a bond between two like atoms of a non-metal or metalloid to those atoms.", "Electrons between the atoms, as in an electride, count as an atom's unless the density has a maximum there.", "The values leave out spin–orbit coupling."], "values": {"mean_charges_e": {"Ta": 1.07, "Ni": -1.23, "Si": -0.91}, "charges_of_unlike_sites_e": {"Ta1": 0.99, "Ta2": 1.15}, "mean_basin_volumes_Å3": {"Ta": 14.7, "Ni": 14.1, "Si": 15.3}}, "structure": {"cell": {"a": 3.585, "b": 3.418, "c": 9.61}, "sites": [["Ta", "2a", 0, 0, 0], ["Ta", "2b", 0.5, 0, 0.3115], ["Ni", "2a", 0, 0, 0.729], ["Si", "2b", 0.5, 0, 0.5878]], "relaxed_in": "r²SCAN", "starting_structure": "a calculated one from the Alexandria database"}, "ground_state": {"method": "r²SCAN", "program": "our DFT code", "energy_above_hull_meV_per_atom": 87, "magnetic_order": "none"}, "run_times": {"this_property": ["Our DFT code, r²SCAN single point with Bader charges (4 atoms, 3,528 k-points): 99 s on 4 vCPUs (Intel Xeon)."]}}